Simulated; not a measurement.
{"material": "amorphous SiO₂/largely crystalline HfO₂ with an oxide layer of Pm, at 3.6×10¹⁴ cations/cm²", "family": "thinner and thicker dipole layers between amorphous silica and largely crystalline hafnia", "design": {"dopant": "Pm", "codopant": null, "share": 50, "cations": 4}, "added_cations_1e14_per_cm2": {"Pm": 3.63}, "method": "Learned potentials made this structure. NEP89 quenched the two films, and PET-MAD relaxed them, and then, with every mass set to 25 u, melted the middle of the stack at 5000 K, held it at 3200 K for 4.5 ps, cooled it to 1400 K in 9 ps and then to 100 K, and relaxed it. r²SCAN in our DFT code at 500 eV (PAW, Γ point, dipole correction) then relaxed it for up to 12 steps, towards 0.12 eV/Å. Atoms tagged 0 stayed where the potentials put them, and those tagged 2 moved as one body. The undoped stacks' and crystalline oxides' values were calculated beforehand in our DFT code, with the same PAW files. A threshold shift is the vacuum step of a blank, which is the same stack with a layer of HfO₂, less this stack's. The learned potential is poor for open 4f shells, so it melted La in place of Pm, and only the DFT relaxation tells the two apart. There Pm is trivalent, with its 4f electrons held in the core, so their levels are left out of the gap. The blank's layer has as many cations as this one. What HSE06 adds to the blank is taken from a blank with eight. No cell was tested for whether bonds still join the silica to the hafnia.", "check_against_measurements": "At this dose the method failed its check. With La, Al and Y, mean shifts from the blank were 0.165 V off, where predicting no shift gives 0.166, though the three came out in the measured order. From the stack with no layer, which wasn't the check's zero, they were 0.05 V off. The measured values were interpolated or scaled from other doses, and the other elements and quantities are unchecked at this one. No measured shift was compared for Pm.", "limits": "There is no silicon channel, gate metal or fixed charge, and the layer was put at the interface by hand. The potentials have no explicit long-range electrostatics. PET-MAD's energies favour large dipoles more than r²SCAN's do, so it probably exaggerates differences between layers. The slab's free faces can set its gap. The melt's height is fixed by an assumed volume for each oxide, which the added thickness mostly repeats.", "note": "This is one small glass. Its step scatters from glass to glass by 0.6 to 1.2 V, depending on the layer, so only the mean of many is a prediction. A state's shares are as our DFT code divides it among the atoms, and another division would give other shares.", "caution": "Some of these results are doubtful; see the notes after them.", "zero_of_the_shifts": "The blank only adds HfO₂ to HfO₂, which should shift nothing, yet its vacuum step lies 0.21 ± 0.05 V from that of the stack with no layer, for an unknown cause. So the zero of these shifts is unsure by about that much, and those from the blank were mostly more negative than the measured ones.", "threshold_shift_of_all_cells_V": {"mean": -0.421, "standard_error": 0.082, "cells": 128, "mean_from_the_stack_with_no_layer": -0.207}, "r2SCAN": {"vacuum_step_hafnia_less_silica_eV": -0.518, "slab_gap_eV": 4.528, "highest_filled_state_shares": {"O": 0.95, "Si": 0.0, "Hf": 0.05, "Pm": 0.0}, "lowest_empty_state_shares": {"O": 0.42, "Si": 0.01, "Hf": 0.56, "Pm": 0.01}, "threshold_shift_V": -1.274, "largest_force_left_eV_per_angstrom": 0.532, "dopants": {"Pm": {"effective_coordination_number": 4.64, "oxygen_bond_angstrom": 2.311, "share_of_its_oxygens_on_Si": 0.74, "share_of_its_oxygens_on_Hf": 0.47}}, "Si_O_Si_bridges": 41, "oxygens_on_one_Si": 14, "O_O_bonds": 0}, "structure_from_the_learned_potentials": {"cell_angstrom": [10.5, 10.5, 28.0], "elements": "O Si O O O O O O O O O O O Si Si Si O O Si Si O O O O Si Si O Si Si O Si O Si O O O O Si O Si Si O O O Si O O O O O Si O O O O O O O Si O Si O Si O O Si Si Si Si O O O O Hf O O O Hf O O O Hf O O Hf O O Hf Hf O O Hf O O O O Hf O O O O Hf Hf O Hf O Hf Hf O Hf O O O Hf O O Hf O O Hf O O O Hf Hf O Hf O O O O Hf Hf O O Hf O O O O O Hf O O Pm Pm O O O O O O Pm Pm", "tags": "1001100011101111001100100000111001101100011111010110100111100001110011001211212221112211222111111221212222212112122211212211211122122112211122211111111111", "positions_angstrom": [[0.375, 3.642, 15.262], [8.002, 7.991, 6.062], [7.133, 3.147, 7.433], [7.875, 6.567, 9.53], [2.863, 8.042, 9.811], [8.863, 3.274, 5.525], [6.727, 7.056, 5.675], [1.797, 2.548, 8.512], [9.248, 8.252, 12.604], [5.234, 5.372, 12.88], [2.456, 0.024, 9.955], [3.029, 1.208, 6.598], [0.524, 9.809, 11.633], [3.374, 2.237, 12.87], [10.066, 4.02, 11.66], [6.416, 0.138, 16.23], [7.755, 9.486, 5.4], [6.931, 1.698, 5.176], [4.712, 4.712, 11.544], [2.019, 7.321, 14.55], [6.109, 5.636, 7.808], [7.339, 0.576, 7.536], [0.119, 3.932, 10.094], [2.779, 5.827, 8.413], [5.842, 5.8, 6.221], [6.678, 1.872, 8.303], [9.803, 2.257, 7.98], [6.895, 0.259, 5.977], [3.718, 9.529, 9.726], [7.412, 6.848, 15.264], [1.408, 0.558, 11.041], [10.271, 7.116, 8.193], [10.006, 3.238, 6.662], [2.018, 9.701, 17.102], [6.603, 1.726, 12.324], [5.298, 10.439, 5.98], [5.909, 4.787, 10.362], [7.816, 1.755, 11.326], [10.113, 4.796, 7.108], [2.876, 5.554, 6.814], [8.895, 7.682, 8.851], [7.3, 1.945, 9.786], [8.904, 2.893, 11.746], [2.848, 3.208, 14.095], [9.418, 9.419, 11.533], [0.809, 3.795, 12.684], [8.03, 8.326, 7.646], [3.442, 5.646, 10.889], [1.516, 6.285, 6.228], [4.256, 1.08, 13.496], [1.46, 4.053, 14.175], [4.183, 9.732, 8.145], [8.424, 0.186, 11.512], [0.881, 2.665, 6.013], [4.234, 6.1, 6.09], [9.415, 8.652, 10.036], [1.96, 7.737, 12.984], [2.114, 1.48, 12.129], [3.617, 6.612, 9.592], [3.01, 3.944, 6.62], [10.464, 6.344, 6.769], [6.355, 4.455, 5.405], [4.367, 0.51, 7.183], [9.678, 5.552, 12.007], [0.238, 1.353, 10.25], [6.361, 5.986, 9.348], [2.219, 2.569, 6.932], [7.271, 3.165, 5.82], [0.342, 2.567, 9.214], [5.162, 7.087, 9.514], [9.401, 7.14, 5.763], [5.075, 1.674, 8.086], [4.85, 10.424, 16.675], [9.095, 10.035, 22.396], [1.832, 5.648, 14.388], [0.371, 9.859, 18.985], [5.595, 8.572, 21.003], [9.014, 5.683, 18.63], [2.095, 0.794, 20.816], [2.096, 3.32, 21.005], [7.346, 0.829, 22.772], [7.576, 8.125, 16.938], [7.166, 4.631, 18.688], [9.306, 6.93, 17.018], [7.344, 7.453, 21.293], [3.843, 6.079, 22.764], [8.996, 4.295, 17.048], [3.719, 3.343, 17.618], [2.095, 10.037, 22.398], [3.846, 8.887, 22.824], [9.093, 0.789, 20.813], [5.377, 0.72, 18.744], [7.466, 1.802, 19.143], [5.055, 4.822, 16.852], [3.452, 7.758, 15.198], [7.417, 7.22, 18.938], [7.523, 2.9, 17.384], [3.845, 0.829, 22.768], [2.095, 8.57, 21.005], [2.157, 7.196, 17.348], [5.596, 6.046, 20.811], [2.048, 5.801, 18.742], [3.845, 2.204, 21.297], [9.095, 3.315, 21.008], [5.595, 4.788, 22.393], [7.342, 3.639, 22.823], [3.844, 7.455, 21.295], [0.384, 3.25, 17.307], [7.344, 8.887, 22.82], [3.711, 8.56, 17.388], [3.827, 9.909, 18.95], [0.346, 3.636, 22.823], [3.836, 4.68, 19.101], [5.596, 10.038, 22.396], [9.097, 8.566, 21.005], [0.342, 6.077, 22.773], [9.189, 0.468, 18.646], [5.541, 7.49, 17.141], [9.098, 6.039, 20.812], [2.031, 0.58, 18.667], [2.089, 6.043, 20.814], [3.846, 3.638, 22.822], [0.283, 4.634, 18.854], [0.428, 8.391, 17.466], [0.344, 7.45, 21.298], [0.647, 7.83, 15.28], [5.526, 5.909, 18.619], [3.892, 7.24, 19.131], [0.346, 8.886, 22.824], [7.344, 6.08, 22.764], [5.514, 2.38, 17.619], [2.095, 4.787, 22.396], [7.344, 2.202, 21.298], [0.31, 7.166, 19.15], [9.187, 9.439, 17.175], [0.345, 2.201, 21.297], [5.595, 3.321, 21.002], [6.984, 10.157, 17.82], [3.703, 1.947, 19.215], [0.344, 1.896, 19.141], [5.598, 0.795, 20.816], [9.095, 4.786, 22.396], [0.343, 0.827, 22.768], [9.281, 1.803, 17.197], [5.191, 6.135, 15.004], [0.869, 7.125, 11.289], [7.005, 1.56, 15.813], [2.113, 4.513, 17.153], [6.857, 9.405, 15.291], [4.087, 3.228, 11.756], [2.11, 2.008, 17.216], [4.822, 9.666, 10.853], [5.83, 10.248, 12.885], [9.39, 6.476, 14.438]]}, "structure_after_r2SCAN": {"cell_angstrom": [10.5, 10.5, 28.0], "elements": "O Si O O O O O O O O O O O Si Si Si O O Si Si O O O O Si Si O Si Si O Si O Si O O O O Si O Si Si O O O Si O O O O O Si O O O O O O O Si O Si O Si O O Si Si Si Si O O O O Hf O O O Hf O O O Hf O O Hf O O Hf Hf O O Hf O O O O Hf O O O O Hf Hf O Hf O Hf Hf O Hf O O O Hf O O Hf O O Hf O O O Hf Hf O Hf O O O O Hf Hf O O Hf O O O O O Hf O O Pm Pm O O O O O O Pm Pm", "tags": "1001100011101111001100100000111001101100011111010110100111100001110011001211212221112211222111111221212222212112122211212211211122122112211122211111111111", "positions_angstrom": [[0.106, 4.083, 14.747], [8.002, 7.991, 6.062], [7.133, 3.147, 7.433], [7.874, 6.564, 9.534], [2.816, 8.01, 9.81], [8.863, 3.274, 5.525], [6.727, 7.056, 5.675], [1.797, 2.548, 8.512], [9.156, 8.169, 12.409], [5.305, 5.248, 12.796], [2.394, -0.004, 9.943], [3.029, 1.208, 6.598], [0.416, 9.836, 11.618], [3.316, 2.174, 12.887], [10.119, 4.035, 11.571], [5.97, 0.198, 15.81], [7.755, 9.486, 5.4], [6.931, 1.698, 5.176], [4.701, 4.61, 11.492], [1.817, 7.307, 14.227], [6.109, 5.636, 7.808], [7.339, 0.576, 7.536], [0.036, 3.992, 9.972], [2.779, 5.827, 8.413], [5.842, 5.8, 6.221], [6.678, 1.872, 8.303], [9.803, 2.257, 7.98], [6.895, 0.259, 5.977], [3.651, 9.493, 9.705], [7.016, 6.858, 14.924], [1.359, 0.535, 11.044], [10.271, 7.116, 8.193], [10.006, 3.238, 6.662], [1.581, 9.757, 16.642], [6.587, 1.897, 12.244], [5.298, 10.439, 5.98], [5.892, 4.703, 10.294], [7.83, 1.828, 11.305], [10.113, 4.796, 7.108], [2.876, 5.554, 6.814], [8.895, 7.682, 8.851], [7.353, 1.98, 9.751], [8.987, 2.886, 11.748], [2.698, 3.127, 14.118], [9.324, 9.446, 11.493], [1.029, 3.872, 12.37], [8.03, 8.326, 7.646], [3.452, 5.565, 10.876], [1.516, 6.285, 6.228], [4.247, 1.056, 13.497], [1.479, 4.198, 13.917], [4.183, 9.732, 8.145], [8.316, 0.205, 11.502], [0.881, 2.665, 6.013], [4.234, 6.1, 6.09], [9.391, 8.746, 9.943], [1.887, 7.732, 12.678], [2.062, 1.382, 12.186], [3.589, 6.584, 9.631], [3.01, 3.944, 6.62], [10.464, 6.344, 6.769], [6.355, 4.455, 5.405], [4.367, 0.51, 7.183], [9.67, 5.518, 12.029], [0.24, 1.412, 10.266], [6.346, 5.96, 9.355], [2.219, 2.569, 6.932], [7.271, 3.165, 5.82], [0.338, 2.587, 9.196], [5.144, 7.054, 9.544], [9.401, 7.14, 5.763], [5.075, 1.674, 8.086], [4.418, 10.497, 16.297], [8.644, 10.056, 21.918], [2.199, 5.653, 14.134], [-0.083, 9.917, 18.519], [5.143, 8.593, 20.525], [8.569, 5.747, 18.184], [1.644, 0.816, 20.338], [1.644, 3.341, 20.526], [6.894, 0.85, 22.294], [7.168, 8.178, 16.478], [6.773, 4.678, 18.201], [8.918, 7.017, 16.624], [6.893, 7.474, 20.814], [3.392, 6.101, 22.286], [8.553, 4.448, 16.383], [3.292, 3.392, 17.077], [1.644, 10.058, 21.919], [3.395, 8.908, 22.346], [8.642, 0.81, 20.335], [4.918, 0.794, 18.278], [7.036, 1.876, 18.644], [4.652, 4.902, 16.373], [3.146, 7.949, 14.92], [7.008, 7.259, 18.486], [7.073, 2.995, 16.878], [3.394, 0.85, 22.289], [1.644, 8.591, 20.527], [1.743, 7.269, 16.955], [5.144, 6.067, 20.333], [1.633, 5.838, 18.288], [3.393, 2.226, 20.819], [8.643, 3.336, 20.53], [5.144, 4.81, 21.915], [6.89, 3.66, 22.344], [3.392, 7.477, 20.816], [-0.058, 3.336, 16.83], [6.892, 8.908, 22.341], [3.3, 8.622, 16.979], [3.372, 9.979, 18.531], [-0.105, 3.657, 22.344], [3.421, 4.706, 18.591], [5.144, 10.059, 21.918], [8.645, 8.587, 20.526], [-0.109, 6.098, 22.294], [8.741, 0.547, 18.144], [5.137, 7.57, 16.75], [8.647, 6.06, 20.334], [1.576, 0.64, 18.183], [1.638, 6.065, 20.336], [3.394, 3.66, 22.344], [-0.194, 4.662, 18.357], [0.007, 8.448, 17.032], [-0.107, 7.471, 20.82], [0.327, 7.518, 14.85], [5.094, 5.948, 18.155], [3.464, 7.258, 18.684], [-0.106, 8.907, 22.346], [6.893, 6.101, 22.286], [5.089, 2.463, 17.15], [1.643, 4.809, 21.918], [6.892, 2.223, 20.82], [-0.127, 7.197, 18.697], [8.78, 9.52, 16.664], [-0.106, 2.222, 20.818], [5.143, 3.342, 20.524], [6.573, 10.217, 17.368], [3.242, 2.009, 18.699], [-0.11, 1.952, 18.652], [5.146, 0.816, 20.337], [8.644, 4.808, 21.918], [-0.109, 0.848, 22.29], [8.852, 1.931, 16.712], [4.808, 6.303, 14.654], [0.554, 7.184, 11.19], [6.598, 1.598, 15.386], [1.676, 4.579, 16.703], [6.4, 9.472, 14.846], [4.0, 3.165, 11.756], [1.619, 2.078, 16.717], [4.782, 9.649, 10.798], [5.833, 10.382, 12.65], [9.056, 6.026, 14.451]]}, "notes_on_the_results": {"known_limit": "Where our DFT code holds a lanthanide's 4f shell in the core, it uses pslibrary's PAW files with an added f projector. That projector was set by agreement with VASP, so a repeat in VASP isn't wholly independent. "}, "run_times": ["melt and quench of 2 cells with the learned potential PET-MAD, 64 runs (154 atoms): 2,827 to 5,290 s each on 4 vCPUs (AMD EPYC).", "r²SCAN relaxation in our DFT code, 128 runs (154 atoms): 116 to 854 s each on 16 vCPUs (AMD EPYC, Intel Xeon).", "HSE06 single point in our DFT code, 4 runs (154 atoms): 492 to 603 s each on 16 vCPUs (AMD EPYC)."]}